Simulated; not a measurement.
{"formula": "Y5ZrN6", "space_group": "C2/m", "property": "plasma frequency and Fermi velocity", "method": {"name": "r²SCAN", "program": "The DFT code and BoltzTraP2 26.3.1", "known_error": "In our tests on 28 metals, its plasma frequencies missed the measured ones by 13% in the median and were mostly too high, most of all in the magnets Fe and FeSn, at 1.7 and 2.6 times the measured."}, "notes": ["BoltzTraP2 interpolated the bands from 366 irreducible k-points. The sums over the Fermi surface are at 300 K, without spin–orbit coupling. The plasma frequency is Drude's, unscreened. All electrons are taken to have one mean free path λ, which isn't calculated. Correlations that make electrons heavier are left out."], "values": {"plasma_frequency_eV": 3.84, "rms_fermi_velocity_1e5_m_per_s": 7.83, "resistivity_times_mean_free_path_1e-16_ohm_m2": 26.5, "lowest_plasma_frequency_eV": 3.65, "highest_plasma_frequency_eV": 4.14, "resistivity_times_mean_free_path_along_best_axis_1e-16_ohm_m2": 23.1, "resistivity_times_mean_free_path_along_worst_axis_1e-16_ohm_m2": 29.0}, "structure": {"cell": {"a": 5.916, "b": 10.249, "c": 5.915, "beta": 109.47}, "sites": [["Y", "2a", 0, 0, 0], ["Y", "4g", 0, 0.3339, 0], ["Y", "4h", 0, 0.1667, 0.5], ["Zr", "2d", 0, 0.5, 0.5], ["N", "4i", 0.261, 0, 0.7422], ["N", "8j", 0.2404, 0.3402, 0.7417]], "relaxed_in": "r²SCAN", "starting_structure": "a calculated one from the Alexandria database"}, "ground_state": {"method": "r²SCAN", "program": "dft", "energy_above_hull_meV_per_atom": 0, "magnetic_order": "none"}, "notes_on_the_results": {"notes": ["The plasma frequency is 4.14 eV at 24° from the normal to the bc plane, 3.70 at 24° from c and 3.65 along b, with a root mean square of 3.84.", "The resistivity times λ is 23.1 × 10⁻¹⁶ Ω m² at 20° from the normal to the bc plane, 28.1 at 20° from c and 29.0 along b, with a harmonic mean of 26.5.", "The remaining notes are on the crystal's structure and ground state.", "The ground state's Fermi level lies about 1.3 eV above a gap of about 0.4 eV, with 1 electron between them for every 12 atoms."]}, "run_times": {"this_property": ["r²SCAN single point with band energies, 3 runs (12 atoms, 288 k-points): from 7 s (bands at 150 k-points) to 14 s (bands at 366 k-points) on 16 vCPUs (AMD EPYC), summing to 34 s.", "BoltzTraP2, band interpolation and Boltzmann transport, 2 runs (12 atoms, 3 bands): 5 s (150 irreducible k-points) and 5 s (366 irreducible k-points) on 4 vCPUs (AMD EPYC).", "Together these used 9.7 vCPU-minutes."]}}